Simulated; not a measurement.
{"formula": "Nb4W2Ga3C3", "space_group": "C2/c", "property": "Bader charges", "method": {"name": "r²SCAN, with Bader's analysis of the density", "program": "our DFT code", "known_error": "In our tests on over 100 crystals, our DFT code's and VASP's mean charges of an element differed by 0.01 e in the median, and by about 0.3 e at most, in perchlorates, where our DFT code's match a calculation with all the electrons."}, "notes": ["A Bader charge is not an oxidation state: in a salt it's usually smaller, and in an alloy it also counts how the atoms share the space.", "Our own script averages the atoms' charges, and gives any maximum of the density on a bond between two like atoms of a non-metal or metalloid to those atoms.", "Electrons between the atoms, as in an electride, count as an atom's unless the density has a maximum there.", "The values leave out spin–orbit coupling."], "values": {"mean_charges_e": {"Nb": 1.31, "W": 0.84, "Ga": -0.52, "C": -1.78}, "mean_basin_volumes_Å3": {"Nb": 13.4, "W": 14.9, "Ga": 17.8, "C": 10.3}}, "structure": {"cell": {"a": 9.378, "b": 5.416, "c": 13.589, "beta": 103.37}, "sites": [["Nb", "8f", 0.1143, 0.0821, 0.0934], ["Nb", "8f", 0.2183, 0.0841, 0.4066], ["W", "8f", 0.0566, 0.4157, 0.9169], ["Ga", "4e", 0, 0.8881, 0.25], ["Ga", "8f", 0.152, 0.4323, 0.2502], ["C", "4c", 0.25, 0.25, 0], ["C", "8f", 0.0835, 0.2493, 0.5]], "relaxed_in": "r²SCAN", "starting_structure": "a calculated one from the Open Quantum Materials Database"}, "ground_state": {"method": "r²SCAN", "program": "our DFT code", "energy_above_hull_meV_per_atom": 49, "magnetic_order": "none"}, "run_times": {"this_property": ["Our DFT code, r²SCAN single point with Bader charges (24 atoms, 300 k-points): 37 s on 16 vCPUs (Intel Xeon)."]}}